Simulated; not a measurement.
{"formula": "CsRbPdI4", "space_group": "Pmmm", "property": "orbital make-up of the electronic states", "method": {"name": "r²SCAN+rVV10, with Löwdin's projections of the states", "program": "our DFT code", "known_error": "In our tests on 61 crystals, our DFT code and VASP agreed within 0.05 eV on a centre and 1 point on a share nine times in ten, but another choice of orbitals often changes a share by 10 to 60% of itself, and typically moves a centre by 0.1 eV, or by 0.3 for an early metal's d and 0.7 for a metal's p."}, "notes": ["Our DFT code projects the states on free atoms' orbitals, made orthogonal by Löwdin's method, and our own script averages over energy, so counts and shares are approximate.", "A shell's centre is the mean energy of the middle 80% of its filled states, over all its element's atoms, and its marks are the means around their 10% and 90% points. Its count includes its share of the bonds, so a formally empty shell has one too.", "Energies are from the valence-band top, and states are counted down to −12 eV, or −17 for Cs 5p, Rb 4p and I 5p. A shell may have gaps between its marks, so its centre is a mean and needn't be a level. Weight in a distant band can pull a mark far out, and the centre too.", "The shares of the highest filled and the lowest empty state are means over any states that are degenerate with them. Those within 0.3 eV can differ, since a flatter band nearby can outweigh that state.", "The rest of the states lies in shells that aren't named, such as most elements' outer s, or in no orbital, as between the atoms. Most metals' empty p shells aren't projected on, so their neighbours' counts and shares take in part of that weight.", "The empty d shell of Cs isn't projected on, so the other atoms' shares take in part of that weight.", "These states are calculated without spin–orbit coupling, which would split Cs 5p, I 5p and Rb 4p.", "The remaining notes are on the crystal's structure and ground state.", "In our tests on compounds of Rh, Ir, Pd, Pt or Au with oxygen or a halogen, the gap in r²SCAN+rVV10 was typically 30 to 50% narrower than HSE06's, which may itself be too wide."], "values": {"filled_shells": {"Cs 5p": {"electrons_per_atom": 6.0, "centre_eV": -7.44, "lower_mark_eV": -7.5, "upper_mark_eV": -7.4}, "Rb 4p": {"electrons_per_atom": 6.0, "centre_eV": -10.08, "lower_mark_eV": -10.1, "upper_mark_eV": -10.0}, "Pd 4d": {"electrons_per_atom": 9.2, "centre_eV": -1.66, "lower_mark_eV": -3.5, "upper_mark_eV": -0.4}, "I 5p": {"electrons_per_atom": 5.4, "centre_eV": -1.54, "lower_mark_eV": -3.3, "upper_mark_eV": -0.4}}, "shares_within_0.3_eV_of_the_valence_band_top_percent": {"I 5p": 70, "Pd 4d": 29, "the rest": 1}, "shares_within_0.3_eV_of_the_conduction_band_bottom_percent": {"I 5p": 57, "Pd 4d": 36, "the rest": 7}, "shares_of_the_highest_filled_state_percent": {"I 5p": 100}, "shares_of_the_lowest_empty_state_percent": {"I 5p": 55, "Pd 4d": 38, "the rest": 8}}, "structure": {"cell": {"a": 4.871, "b": 8.033, "c": 8.324}, "sites": [["Cs", "1a", 0, 0, 0], ["Rb", "1g", 0, 0.5, 0.5], ["Pd", "1d", 0.5, 0, 0.5], ["I", "4v", 0.5, 0.2341, 0.2768]], "relaxed_in": "r²SCAN+rVV10", "starting_structure": "a calculated one from the Open Quantum Materials Database"}, "ground_state": {"method": "r²SCAN+rVV10", "program": "our DFT code", "energy_above_hull_meV_per_atom": 28, "magnetic_order": "none"}, "notes_on_the_results": {"notes": ["The highest energy at which Cs 5p holds most of the states is −7.33 eV, and the next band begins 3.45 eV above that. The highest energy at which Rb 4p holds most of the states is −10.03 eV, and the next band begins 2.45 eV above that."]}, "run_times": {"this_property": ["Our DFT code, r²SCAN+rVV10 single point with density of states (7 atoms, 45 k-points, 588-point k-mesh for the density of states): 18 s on 16 vCPUs (AMD EPYC)."]}}